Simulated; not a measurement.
{"formula": "MnRh5B2", "space_group": "Immm", "property": "magnetic moments under pressure", "method": {"name": "r²SCAN, from cells of slightly less and more volume with the shape and atoms relaxed, at 0 K", "program": "dft", "known_error": "In our tests of r²SCAN on three strongly magnetic metals, the net moment's fall with pressure was within 12% of the measured one in two of them, but three times too small in YFe₂, and in 29 crystals whose d ln m/d ln V was 1 or more, another meta-GGA found no magnetic order in half, and typically differed by a factor of two in the rest."}, "notes": ["The remaining notes are on the crystal's structure and ground state.", "r²SCAN can give a metal moments that are too large, or that the real one lacks, and can choose the wrong order."], "caution": "The crystal's structure or ground state is in some doubt; see the notes after the results.", "structure": {"cell": {"a": 2.843, "b": 5.54, "c": 12.459}, "sites": [["Mn", "2a", 0, 0, 0], ["Rh", "2d", 0.5, 0, 0.5], ["Rh", "8l", 0, 0.2473, 0.3462], ["B", "4j", 0.5, 0, 0.2842]], "relaxed_in": "r²SCAN", "starting_structure": "a calculated one from the Alexandria database"}, "values": {"log_moment_slope_with_log_volume": 0.6, "hydrostatic_bulk_modulus_GPa": 219}, "ground_state": {"method": "r²SCAN", "program": "dft", "energy_above_hull_meV_per_atom": 28, "magnetic_order": "antiferromagnetic"}, "notes_on_the_results": {"notes": ["With 2% less and more volume (steps of 0.02 in ln V), and the shape and atoms relaxed, in the same magnetic order, the pressure changes by +4.61 and −4.15 GPa, which is a bulk modulus of 219 GPa. Each 1% of volume changes a by 0.39%, b by 0.28% and c by 0.32%.", "The integral of the spin density's size, which is 0.63 μB per atom, changes by −1.18% when squeezed and by +1.22% when stretched, so d ln m/d ln V is 0.60.", "The remaining notes are on the crystal's structure and ground state.", "In its magnetic order, a distortion shifts atoms by up to 0.02 Å, which is averaged out in the structure that is given."]}, "run_times": {"this_property": ["r²SCAN relaxation in a fixed cell, 9 runs (32 atoms, 240 k-points, spin-polarised): from 88 s (3 steps) to 3.1 min (4 steps) on 16 vCPUs (AMD EPYC), summing to 19 min."]}}